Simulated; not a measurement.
{"guest": "O", "face": "Al₃Ti(110)", "about": "O on the face and between the atoms under it. That bears on whether it gathers at the face of a growing film of Al3Ti, or is buried in it. The face was cut from the crystal with a = 3.83, c = 8.61 Å, with Al outermost.", "coverage": "1 O atom in the cell, or 1.4 on each nm²", "method": "Plane-wave PAW DFT in VASP 6.6.1, with its usual datasets at 450 eV. rev-vdW-DF2 made the structures, from the proposals of the learned potential PET-MAD. RPBE, BEEF-vdW and r²SCAN+rVV10 are single points on those, with all lengths scaled to each one's own lattice. The face is an ideal one, in a small cell with no other defect, and energies are electronic unless they say otherwise. The slab is Al42Ti12, 10.8 Å thick with its lowest 18 atoms held, in a cell of 0.70 nm² by 24.3 Å. Its k-mesh is 3×3 for structures and 4×4 shifted for energies, which are extrapolated from a Gaussian smearing of 0.2 eV, and have a dipole correction. The slab's runs have no spin, and each state was tested for a magnet from one start in rev-vdW-DF2. Against rev-vdW-DF2's, lengths are +1.0% in RPBE, +0.1% in BEEF-vdW, -0.4% in r²SCAN+rVV10. A depth is measured from the surface that a ball of radius 4 Å traces as it rolls over the film's nuclei. An atom is on the face where that is negative, shallow down to 2.15 Å, and deep from there to 5 Å.", "search": "PET-MAD relaxed 194 starts of the atom, on the face and under it, and found 15 minima that leave the other atoms on their sites. DFT relaxed the lowest few of each zone, and also started in up to three shallow holes where PET-MAD has no minimum. A zone's state is the lowest that ended there. Any structure in which whole planes of the film had slid was set aside, even if lower, since these values are for the unfaulted film. PET-MAD then tried 25 bands between near minima, and 48 pushes of the atom. A top is the highest saddle that DFT converged on the lowest route that was found between two states, and was followed down on both sides. A route may begin at any site on the face whose depth is less than −0.8 Å, since moves along the face are taken to be easier. A lower state or route may exist, and a hop this near the face needn't have the bulk's barrier.", "known_errors": ["Our check against measurements, mostly quoted ones, had only lone atoms in pure metals, with no halogen and only two on a lattice site. It added the interstitials' zero-point energies. For the deepest H's energy against the enthalpy of solution in the bulk, in 14 cases (H), rev-vdW-DF2 was off by a mean 0.11 eV (24% of their mean size), and by 21% in the changes between them, which met our mark. The first figure is 42% in RPBE, 52% in BEEF-vdW and 23% in r²SCAN+rVV10. For the face's state against the deepest, beside the enthalpy of segregation, in 15 cases (C, S, Si and H), rev-vdW-DF2 was off by a mean 0.29 eV (23% of their mean size), and by 56% in the changes between them, which missed our mark. The first figure is 25% in RPBE, 25% in BEEF-vdW and 30% in r²SCAN+rVV10. Those on a lattice site were off by 0.70 eV (50%) and 0.75 eV (79%), against measurements that we had marked beforehand as weak.", "For the barriers against measured ones, most of which are of diffusion in the bulk and were set beside the inner hop's, in 15 cases (C, H, N and O), rev-vdW-DF2 was off by a mean 0.24 eV (18% of their mean size), and by 34% in the changes between them, which missed our mark. The first figure is 17% in RPBE, 19% in BEEF-vdW and 19% in r²SCAN+rVV10.", "In random samples, the differences between a case's states and tops moved by a mean 0.01 eV (1% of their mean size) and at most 0.10 eV, in 174 cases, with two more k-points each way in rev-vdW-DF2. Lone atoms' formation energies then moved by a mean 0.01 eV (1% of their mean size) and at most 0.14 eV, in 171 cases. The Bader charges' grid wasn't tested.", "Our DFT code, a second code with its own datasets, differed on the energies between states and tops by a mean 0.02 eV (1% of their mean size) and at most 0.14 eV, in 122 cases, and in r²SCAN+rVV10 by a mean 0.02 eV (1% of their mean size) and at most 0.15 eV, in 122 cases. It didn't repeat the formation energies.", "On lattice sites, a larger slab moved those differences in rev-vdW-DF2 by a mean 0.11 eV (13% of their mean size) and at most 0.53 eV, in 18 cases, and the formation energies by a mean 0.09 eV (5% of their mean size) and at most 0.59 eV, in 20 cases.", "Between the atoms, a larger slab moved those differences in rev-vdW-DF2 by a mean 0.08 eV (4% of their mean size) and at most 0.37 eV, in 9 cases, and the formation energies by a mean 0.05 eV (4% of their mean size) and at most 0.20 eV, in 9 cases.", "With three times the starts, on the same potential, 1 of 119 states and 1 of 15 tops were new or over 0.05 eV lower."], "states": {"on the face": {"formation_energy_eV": {"from": "H2O less H2, in the gas", "rev-vdW-DF2": -1.98, "RPBE": -1.54, "BEEF-vdW": -1.88, "r²SCAN+rVV10": -2.04, "range": "0.50 eV, 27% of their mean size", "signs": "agree"}, "in_rev-vdW-DF2": {"depth_Å": -1.14, "height_over_the_clean_face's_outermost_atoms_Å": 0.54, "nearest_neighbours_Å": {"Al": [1.79, 1.79], "Ti": [2.13]}, "bader_charge_e": -1.59, "largest_move_of_a_film_atom_Å": 0.18, "strain_energy_of_the_film_without_its_guests_on_the_structures_mesh_eV": 0.24, "wavenumbers_cm-1": "276 422 581", "it_and_its_neighbours_Å": "O 0.00 0.00 0.54; Al -1.72 0.03 0.03; Al 0.94 1.44 0.03; Ti 0.62 -1.18 -1.12"}}, "shallow": {"formation_energy_eV": {"from": "H2O less H2, in the gas", "rev-vdW-DF2": -0.65, "RPBE": 0.01, "BEEF-vdW": -0.3, "r²SCAN+rVV10": -0.49, "range": "0.66 eV, 182% of their mean size", "signs": "too near zero to tell"}, "energy_over_that_on_the_face_eV": {"rev-vdW-DF2": 1.33, "RPBE": 1.55, "BEEF-vdW": 1.58, "r²SCAN+rVV10": 1.56, "range": "0.25 eV, 17% of their mean size", "signs": "agree"}, "in_rev-vdW-DF2": {"depth_Å": 2.04, "height_over_the_clean_face's_outermost_atoms_Å": -2.76, "nearest_neighbours_Å": {"Al": [1.89, 1.94], "Ti": [2.0, 2.04]}, "bader_charge_e": -1.66, "largest_move_of_a_film_atom_Å": 0.52, "strain_energy_of_the_film_without_its_guests_on_the_structures_mesh_eV": 0.62, "wavenumbers_cm-1": "251 376 466", "it_and_its_neighbours_Å": "O 0.00 0.00 -2.76; Al 1.39 0.23 -4.03; Al -0.99 1.67 -2.60; Ti -1.15 -0.99 -4.06; Ti 1.23 0.25 -1.15"}}, "deep": {"formation_energy_eV": {"from": "H2O less H2, in the gas", "rev-vdW-DF2": -0.4, "RPBE": 0.24, "BEEF-vdW": -0.07, "r²SCAN+rVV10": -0.27, "range": "0.64 eV, 261% of their mean size", "signs": "differ"}, "energy_over_that_on_the_face_eV": {"rev-vdW-DF2": 1.58, "RPBE": 1.78, "BEEF-vdW": 1.8, "r²SCAN+rVV10": 1.78, "range": "0.22 eV, 13% of their mean size", "signs": "agree"}, "in_rev-vdW-DF2": {"depth_Å": 3.15, "height_over_the_clean_face's_outermost_atoms_Å": -3.75, "nearest_neighbours_Å": {"Ti": [1.93], "Al": [1.93, 1.94, 2.16, 2.2]}, "bader_charge_e": -1.8, "largest_move_of_a_film_atom_Å": 0.19, "strain_energy_of_the_film_without_its_guests_on_the_structures_mesh_eV": 0.4, "wavenumbers_cm-1": "219 276 486", "it_and_its_neighbours_Å": "O 0.00 0.00 -3.75; Ti -0.88 1.69 -4.04; Al -1.03 -1.10 -2.54; Al 1.51 0.25 -2.55; Al -0.99 -1.02 -5.37; Al 1.45 0.27 -5.38"}}}, "barriers": {"rates": "By transition-state theory for one atom, at kT/h over the highest in free energy of the top and the two states, with no tunnelling or count of equivalent paths. Only that atom vibrates, harmonically and as in rev-vdW-DF2, with modes under 50 cm⁻¹ raised to that. At a top it has the two modes across its own motion.", "°C": [200, 300, 400], "from the face to the shallow state": {"route": "PET-MAD's route has 3 saddles, of which DFT tried the highest 2. DFT tried the tops of 3 routes.", "inward": {"barrier_eV": {"rev-vdW-DF2": 1.66, "RPBE": 1.88, "BEEF-vdW": 1.88, "r²SCAN+rVV10": 1.9, "range": "0.24 eV, 13% of their mean size"}, "rev-vdW-DF2_zero_point_change_to_the_top_eV": -0.02, "rev-vdW-DF2_prefactor_at_300_°C_per_s": "6.2e+12", "log10_rate_constant_per_s": {"rev-vdW-DF2": [-4.7, -1.7, 0.5], "RPBE": [-7.0, -3.5, -1.1], "BEEF-vdW": [-7.1, -3.6, -1.1], "r²SCAN+rVV10": [-7.3, -3.7, -1.3], "range": [2.6, 2.0, 1.8]}}, "outward": {"no_single_barrier_or_rate": "In rev-vdW-DF2 on the structures' mesh, the route passes a minimum 0.75 eV under this state, at a depth of -0.7 Å, from which it has to climb 0.54 eV. That minimum would hold the atom, and the top's height wouldn't give the time that this way takes.", "top_over_this_state_eV": {"rev-vdW-DF2": 0.33, "RPBE": 0.33, "BEEF-vdW": 0.3, "r²SCAN+rVV10": 0.34, "range": "0.04 eV, 12% of their mean size"}}, "top_in_rev-vdW-DF2": {"depth_Å": 1.19, "height_over_the_clean_face's_outermost_atoms_Å": -1.8, "nearest_neighbours_Å": {"Al": [1.83, 1.84], "Ti": [2.01]}, "bader_charge_e": -1.71, "largest_move_of_a_film_atom_Å": 0.5, "strain_energy_of_the_film_without_its_guests_on_the_structures_mesh_eV": 0.63, "wavenumbers_cm-1": "412 556", "it_and_its_neighbours_Å": "O 0.00 0.00 -1.80; Al -0.37 1.55 -2.70; Al -0.51 -1.36 -0.66; Ti 1.95 -0.01 -1.30"}, "minima_on_its_two_sides_in_rev-vdW-DF2": {"outer": {"is": "on the face", "depth_Å": -0.66, "eV_against_the_top_on_the_structures_mesh": -1.06}, "inner": {"is": "shallow", "depth_Å": 1.53, "eV_against_the_top_on_the_structures_mesh": -0.08}}}, "from the shallow state to the deep state": {"route": "PET-MAD's route has 3 saddles, of which DFT tried the highest 3. DFT tried the tops of 3 routes.", "inward": {"barrier_eV": {"rev-vdW-DF2": 0.44, "RPBE": 0.38, "BEEF-vdW": 0.4, "r²SCAN+rVV10": 0.48, "range": "0.10 eV, 24% of their mean size"}, "rev-vdW-DF2_zero_point_change_to_the_top_eV": 0.0, "rev-vdW-DF2_prefactor_at_300_°C_per_s": "4.4e+12", "log10_rate_constant_per_s": {"rev-vdW-DF2": [8.0, 8.8, 9.4], "RPBE": [8.6, 9.3, 9.8], "BEEF-vdW": [8.4, 9.1, 9.7], "r²SCAN+rVV10": [7.5, 8.4, 9.1], "range": [1.1, 0.9, 0.7]}}, "outward": {"barrier_eV": {"rev-vdW-DF2": 0.2, "RPBE": 0.15, "BEEF-vdW": 0.18, "r²SCAN+rVV10": 0.26, "range": "0.11 eV, 56% of their mean size"}, "rev-vdW-DF2_zero_point_change_to_the_top_eV": 0.0, "rev-vdW-DF2_prefactor_at_300_°C_per_s": "3.4e+12", "log10_rate_constant_per_s": {"rev-vdW-DF2": [10.4, 10.8, 11.0], "RPBE": [10.8, 11.1, 11.3], "BEEF-vdW": [10.6, 10.9, 11.2], "r²SCAN+rVV10": [9.7, 10.2, 10.5], "range": [1.1, 0.9, 0.8]}}, "top_in_rev-vdW-DF2": {"depth_Å": 2.39, "height_over_the_clean_face's_outermost_atoms_Å": -3.01, "nearest_neighbours_Å": {"Al": [1.82, 1.82], "Ti": [1.88]}, "bader_charge_e": -1.64, "largest_move_of_a_film_atom_Å": 0.28, "strain_energy_of_the_film_without_its_guests_on_the_structures_mesh_eV": 0.65, "wavenumbers_cm-1": "494 545", "it_and_its_neighbours_Å": "O 0.00 0.00 -3.01; Al -0.94 -1.47 -2.49; Al 1.75 -0.04 -2.49; Ti -0.71 1.35 -4.11"}, "minima_on_its_two_sides_in_rev-vdW-DF2": {"outer": {"is": "shallow", "depth_Å": 1.85, "eV_against_the_top_on_the_structures_mesh": -0.16}, "inner": {"is": "deep", "depth_Å": 3.14, "eV_against_the_top_on_the_structures_mesh": -0.19}}}}, "run_times": ["rev-vdW-DF2 single points on a crystal at several volumes in VASP (4 atoms): 546 s on 16 vCPUs (AMD EPYC).", "RPBE single points on a crystal at several volumes in VASP (4 atoms): 60 s on 16 vCPUs (AMD EPYC).", "BEEF-vdW single points on a crystal at several volumes in VASP (4 atoms): 553 s on 16 vCPUs (AMD EPYC).", "r²SCAN+rVV10 single points on a crystal at several volumes in VASP (4 atoms): 242 s on 16 vCPUs (AMD EPYC).", "a search with the learned potential PET-MAD, 6 runs (54 to 55 atoms): 22 to 929 s each on 16 vCPUs (AMD EPYC).", "rev-vdW-DF2 relaxation of a slab in VASP, with the learned potential PET-MAD choosing the steps, 13 runs (54 to 55 atoms): 389 to 1,149 s each on 16 vCPUs (AMD EPYC, Intel Xeon).", "rev-vdW-DF2 single point on a slab in VASP, with Bader's charges by critic2, 6 runs (54 to 55 atoms): 558 to 1,142 s each on 16 vCPUs (AMD EPYC, Intel Xeon).", "RPBE, BEEF-vdW and r²SCAN+rVV10 single points on a slab in VASP, 6 runs (54 to 55 atoms): 1,854 to 3,355 s each on 16 vCPUs (AMD EPYC, Intel Xeon).", "rev-vdW-DF2 test for spin in VASP (54 atoms): 953 s on 16 vCPUs (AMD EPYC).", "rev-vdW-DF2 test for spin, force constants of a guest, and single point without it in VASP, 5 runs (55 atoms): 2,596 to 4,437 s each on 16 vCPUs (AMD EPYC, Intel Xeon).", "rev-vdW-DF2 search for a saddle in VASP, with the learned potential PET-MAD choosing the steps, 10 runs (55 atoms): 655 to 1,850 s each on 16 vCPUs (AMD EPYC, Intel Xeon).", "rev-vdW-DF2 band between two minima in VASP, with the learned potential PET-MAD choosing the steps, 2 runs (55 atoms): 3,118 to 6,928 s each on 32 vCPUs (AMD EPYC).", "rev-vdW-DF2 relaxations from a saddle's two sides in VASP, with the learned potential PET-MAD choosing the steps, 2 runs (55 atoms): 1,374 to 4,365 s each on 16 vCPUs (AMD EPYC).", "rev-vdW-DF2 relaxation of a molecule, and its single points in four functionals, in VASP, 2 runs (2 to 3 atoms): 132 to 209 s each on 16 vCPUs (AMD EPYC)."]}